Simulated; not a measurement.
{"formula": "CaAl2O4", "space_group": "P2_1/m", "property": "refractive index and optical absorption", "method": {"name": "r²SCAN by independent particles, moved to HSE06's gap, without excitons, local fields, phonons or spin–orbit coupling", "program": "dft", "known_error": "In our tests on 54 crystals with direct gaps over 1.2 eV, it missed the refractive index measured below the gap by 3% on average, while Abbe numbers were about a quarter too high, and absorption near the edge was often only half the measured."}, "notes": ["The onsets share the error of HSE06's gap. In our tests on 19 crystals other than halides to which it gave over 6 eV, HSE06 missed the measured gap, mostly an edge of absorption, by 0.65 eV on average, and was usually too narrow.", "The remaining notes are on the crystal's structure and ground state.", "The gap in r²SCAN is typically 20 to 30% too narrow, by our tests."], "structure": {"cell": {"a": 5.559, "b": 3.761, "c": 7.052, "beta": 101.4}, "sites": [["Ca", "2e", 0.2313, 0.25, 0.4282], ["Al", "2e", 0.3464, 0.25, 0.8712], ["Al", "2e", 0.8442, 0.25, 0.8877], ["O", "2e", 0.0424, 0.25, 0.6969], ["O", "2e", 0.1433, 0.25, 0.0746], ["O", "2e", 0.5568, 0.25, 0.6934], ["O", "2e", 0.6421, 0.25, 0.0715]], "relaxed_in": "r²SCAN", "starting_structure": "a calculated one from the Materials Project"}, "values": {"refractive_index_at_long_wavelengths": 1.72, "electronic_permittivity": 2.95, "refractive_index_at_589_nm": 1.73, "refractive_index_at_589_nm_by_polarisation": {"along a": 1.72, "along b": 1.73, "perpendicular to the ab plane": 1.75}, "birefringence_at_long_wavelengths": 0.023, "birefringence_at_589_nm": 0.024, "abbe_number": 69, "onset_of_direct_absorption_at_1_per_μm_eV": 6.99, "onset_above_band_gap_eV": 0.11, "onset_of_direct_absorption_at_10_per_μm_eV": 7.44, "direct_absorption_at_589_nm_per_μm": 0, "efficiency_of_an_ideal_solar_cell_0.5_μm_thick_by_direct_absorption_percent": 0.0}, "measured": ["Measured on CaAl2O4 (P21/c): refractive index 1.643 (at 589 nm, single value).", "Measured on CaAl2O4 (P21/c): refractive index 1.643 (at 589 nm).", "Measured on CaAl2O4 (P21/c): size of the birefringence 0.02 (single crystal, at 589 nm)."], "ground_state": {"method": "r²SCAN", "program": "dft", "energy_above_hull_meV_per_atom": 0, "magnetic_order": "none"}, "notes_on_the_results": {"notes": ["Every transition is moved up by 1.01 eV, which makes the least direct gap 6.89 eV, as in HSE06. That is also its band gap.", "The transition across r²SCAN's least direct gap, at Γ, is allowed: its Kane energy 2|p|²/m is 1.6 eV, as a mean over polarisations.", "Some polarisation reaches 1 per μm at 6.91 eV, and at 7.09 eV all of them do, a spread of 0.18 eV.", "Up to 14 eV, the mean ε₂, smoothed, has peaks of 1.5 at 8.4 eV and 4.3 at 10.8 eV."]}, "run_times": {"this_property": ["HSE06 single point with band energies (14 atoms, 36 k-points, bands at 4 k-points): 34 s on 16 vCPUs (AMD EPYC).", "r²SCAN single point with independent-particle optics, 2 runs (14 atoms, 100 k-points): 6 s (1 k-point for the optics, 36 empty bands) and 83 s (48 empty bands) on 4 vCPUs (AMD EPYC).", "Together these used 15 vCPU-minutes."]}}